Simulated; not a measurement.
{"formula": "Au8In2Al", "space_group": "C2/m", "property": "Mössbauer parameters", "of": {"nucleus": "197Au"}, "method": {"name": "r²SCAN", "program": "dft", "known_error": "Those of linear gold(I) were 11 to 38% too small, and those of square-planar gold(III) up to 1.9 mm/s off, most of all where the measured one is near zero."}, "notes": ["Spin–orbit coupling is left out, which can move the gradients at and beside Au and In. In our tests it moved some heavy elements' by next to nothing, and Bi's in Bi₂Se₃ by over half."], "caution": "Some of these results are doubtful; see the notes after them.", "values": {"sites": {"Au1": {"isomer_shift_mm_per_s": null, "quadrupole_splitting_mm_per_s": -0.66, "Vzz_1e21_V_per_m2": -5.79, "asymmetry": 0.65, "Vzz_axis": "at 63° to its shortest bond (to Al)"}, "Au2": {"isomer_shift_mm_per_s": null, "quadrupole_splitting_mm_per_s": 1.71, "Vzz_1e21_V_per_m2": 15.9, "asymmetry": 0.29, "Vzz_axis": "at 40° to its shortest bond (to Al)"}, "Au3": {"isomer_shift_mm_per_s": null, "quadrupole_splitting_mm_per_s": 0.87, "Vzz_1e21_V_per_m2": 8.16, "asymmetry": 0.2, "Vzz_axis": "at 50° to its shortest bond (to In)"}, "Au4": {"isomer_shift_mm_per_s": null, "quadrupole_splitting_mm_per_s": -0.69, "Vzz_1e21_V_per_m2": -6.15, "asymmetry": 0.56, "Vzz_axis": "along b"}}}, "structure": {"cell": {"a": 16.811, "b": 4.289, "c": 5.889, "beta": 85.18}, "sites": [["Au", "4i", 0.0731, 0, 0.3646], ["Au", "4i", 0.1444, 0, 0.808], ["Au", "4i", 0.2459, 0, 0.1707], ["Au", "4i", 0.4672, 0, 0.243], ["In", "4i", 0.3251, 0, 0.5835], ["Al", "2a", 0, 0, 0]], "relaxed_in": "r²SCAN", "starting_structure": "a calculated one from the Alexandria database"}, "ground_state": {"method": "r²SCAN", "program": "dft", "energy_above_hull_meV_per_atom": 27, "magnetic_order": "none"}, "notes_on_the_results": {"notes": ["The parameters are for atoms at rest. Velocities are for the γ ray of 77.3 keV. The splitting has the sign of eQVzz, for the ground level's tabulated quadrupole moment Q of +547 mb (Stone, IAEA, INDC(NDS)-0833, 2021). A site's number counts its element's sites in the structure's order.", "At Au1 the isomer shift comes out as +2.08 mm/s.", "At Au2 the isomer shift comes out as +1.64 mm/s.", "At Au3 the isomer shift comes out as +1.55 mm/s.", "At Au4 the isomer shift comes out as +1.48 mm/s.", "At Au4, a coarser mesh of k-points changes the quadrupole splitting by 0.04 mm/s.", "By Löwdin's projections in the DFT code, Au2's d orbitals hold 9.71 electrons, and dxy + dx²−y² − (dxz + dyz)/2 − dz² is 0.00, with z along the axis of Vzz; Au3's d orbitals hold 9.70 electrons, and dxy + dx²−y² − (dxz + dyz)/2 − dz² is −0.01, with z along the axis of Vzz; Au4's d orbitals hold 9.70 electrons, and dxy + dx²−y² − (dxz + dyz)/2 − dz² is +0.06, with z along the axis of Vzz. These counts move charge from anions to cations, so they compare only between sites with like neighbours, and to about 0.03 electron. A positive imbalance makes Vzz more positive, but uneven p orbitals, which aren't counted, often outweigh it.", "The isomer shift is against a source in Pt, from the density at the nucleus by a straight line that is fitted to the measured shifts of 12 sites. It misses those by nearly a fifth of their range, so the shift isn't given as a value.", "The remaining notes are on the crystal's structure and ground state.", "The crystal's relaxation moved far from the starting structure.", "Another structure of this formula, one from Alexandria in space group Immm, lies 8 meV per atom below the crystal."]}, "run_times": {"this_property": ["r²SCAN single point with electric field gradients (11 atoms, 972 k-points): 38 s on 16 vCPUs (Intel Xeon).", "r²SCAN single point with electric field gradients on a coarser k-mesh as a check (11 atoms, 450 k-points): 85 s on 4 vCPUs (Intel Xeon).", "r²SCAN single point (11 atoms, 450 k-points): 24 s on 16 vCPUs (Intel Xeon).", "Together these used 22 vCPU-minutes."]}}